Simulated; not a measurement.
{"formula": "CaIr2In3", "space_group": "Cmcm", "property": "orbital make-up of the electronic states", "method": {"name": "r²SCAN, with Löwdin's projections of the states", "program": "our DFT code", "known_error": "In our tests on 61 crystals, our DFT code and VASP agreed within 0.05 eV on a centre and 1 point on a share nine times in ten, but another choice of orbitals often changes a share by 10 to 60% of itself, and typically moves a centre by 0.1 eV, or by 0.3 for an early metal's d and 0.7 for a metal's p."}, "notes": ["Our DFT code projects the states on free atoms' orbitals, made orthogonal by Löwdin's method, and our own script averages over energy, so counts and shares are approximate.", "A shell's centre is the mean energy of the middle 80% of its filled states, over all its element's atoms, and its marks are the means around their 10% and 90% points. Its count includes its share of the bonds, so a formally empty shell has one too.", "Energies are from the Fermi level, and states are counted down to −12 eV, or −17 for In 5s and In 5p. A shell may have gaps between its marks, so its centre is a mean and needn't be a level. Weight in a distant band can pull a mark far out, and the centre too.", "Densities of states are of both spins, and are converged to about 5%, except beside narrow peaks and in dips. Those at the Fermi level are averaged over about 0.1 eV, so beside a steep edge they take in its tail.", "The rest of the states lies in shells that aren't named, such as most elements' outer s, or in no orbital, as between the atoms. Most metals' empty p shells aren't projected on, so their neighbours' counts and shares take in part of that weight.", "The empty d shell of Ca is projected on for the shares, and not for the counts.", "The d shell of Ca is wide enough to take in part of the neighbours' states, so its weight at the Fermi level can be too high.", "These states are calculated without spin–orbit coupling, which would split In 5p and Ir 5d."], "structure": {"cell": {"a": 9.708, "b": 8.84, "c": 5.909}, "sites": [["Ca", "4c", 0, 0.0991, 0.25], ["Ir", "8e", 0.2691, 0, 0], ["In", "4c", 0, 0.466, 0.25], ["In", "8g", 0.1757, 0.7635, 0.25]], "relaxed_in": "r²SCAN", "starting_structure": "a calculated one from the Alexandria database"}, "values": {"filled_shells": {"Ir 5d": {"electrons_per_atom": 8.2, "centre_eV": -2.48, "lower_mark_eV": -4.4, "upper_mark_eV": -0.9}, "In 5s": {"electrons_per_atom": 1.2, "centre_eV": -6.01, "lower_mark_eV": -8.8, "upper_mark_eV": -2.3}, "In 5p": {"electrons_per_atom": 2.1, "centre_eV": -3.45, "lower_mark_eV": -7.4, "upper_mark_eV": -0.7}}, "states_at_the_fermi_level_per_eV_per_atom": 0.53, "mean_states_per_eV_per_atom_in_ranges_from_the_fermi_level": {"−1.5 to 0 eV": 0.62, "−0.3 to 0 eV": 0.48, "0 to 0.3 eV": 0.51, "0 to 1.5 eV": 0.38}, "shares_at_the_fermi_level_percent": {"In 5p": 37, "Ir 5d": 35, "Ca 3d": 14, "In 5s": 6, "the rest": 8}, "states_at_the_fermi_level_per_eV_per_atom_of_its_element": {"Ca 3d": 0.44, "Ir 5d": 0.55, "In 5s": 0.058, "In 5p": 0.4}}, "ground_state": {"method": "r²SCAN", "program": "our DFT code", "energy_above_hull_meV_per_atom": 51, "magnetic_order": "none"}, "notes_on_the_results": {"notes": ["Within 1.5 eV of the Fermi level the density of states, per eV and atom and averaged over about 0.1 eV, is highest (1.07) at −1.10 eV. It stays above half of that from −1.43 to −0.63 eV. Within 1.5 eV of the Fermi level it is lowest (0.32) at +0.80 eV."]}, "run_times": {"this_property": ["Our DFT code, r²SCAN single point with density of states, 2 runs (12 atoms, 6×6×6 k-mesh, 1,100-point k-mesh for the density of states): 28 to 33 s each on 16 vCPUs (AMD EPYC).", "Of these, the runs added for the analysis of the shells (methods run: r²SCAN) used 7.5 vCPU-minutes.", "Of these, the runs added for the analysis of the Fermi level (methods run: r²SCAN) used 8.8 vCPU-minutes.", "A calculation may also rest on runs that weren't added for it."]}}